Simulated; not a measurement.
{"formula": "Ag2VO(P2O7)", "space_group": "P2_1/c", "property": "band gap and magnetic moments under pressure", "method": {"name": "r²SCAN+U (U = 1 eV on V), from cells of slightly less and more volume with the shape and atoms relaxed, at 0 K", "program": "dft", "known_error": "In our tests of r²SCAN on nine mostly stiff crystals without moments, the gap's dE/d ln V was on average 1.0 eV from the measured one and its dE/dP 7 meV per GPa, though a soft crystal's error per GPa can be many times that, and those tests say nothing of a magnet's slopes."}, "notes": ["The remaining notes are on the crystal's structure and ground state.", "r²SCAN+U can choose the wrong magnetic order, or give one to a crystal that really has none.", "A U can give moments to a compound with one d electron that really has none, as it does the metal SrVO₃, and VO₂, whose ions really pair."], "caution": "Some of these results are doubtful; see the notes after them.", "values": {"gap_slope_with_pressure_meV_per_GPa": 0.3, "gap_slope_with_log_volume_eV": -0.02, "least_direct_gap_slope_with_log_volume_eV": 0.57, "log_moment_slope_with_log_volume": -0.09, "hydrostatic_bulk_modulus_GPa": 68.6}, "structure": {"cell": {"a": 7.669, "b": 13.746, "c": 6.278, "beta": 99.32}, "sites": [["Ag", "4e", 0.0323, 0.1448, 0.4246], ["Ag", "4e", 0.45, 0.2096, 0.3507], ["V", "4e", 0.2752, 0.5776, 0.7341], ["P", "4e", 0.1381, 0.1265, 0.965], ["P", "4e", 0.328, 0.5209, 0.2509], ["O", "4e", 0.0366, 0.6405, 0.6873], ["O", "4e", 0.1307, 0.0531, 0.1436], ["O", "4e", 0.2157, 0.2235, 0.0487], ["O", "4e", 0.2175, 0.5415, 0.0301], ["O", "4e", 0.2781, 0.5911, 0.4179], ["O", "4e", 0.2766, 0.0866, 0.8161], ["O", "4e", 0.3954, 0.6728, 0.8174], ["O", "4e", 0.4759, 0.0195, 0.2589]], "relaxed_in": "r²SCAN+U (U = 1 eV on V)", "starting_structure": "a measured one from the Crystallography Open Database"}, "ground_state": {"method": "r²SCAN+U", "program": "dft", "energy_above_hull_meV_per_atom": 0, "band_gap_eV": 1.99, "magnetic_order": "ferrimagnetic", "kind_of_order_is_decided_in_this_method": false}, "notes_on_the_results": {"notes": ["With 2% less and more volume (steps of 0.02 in ln V), and the shape and atoms relaxed, in the same magnetic order, the pressure changes by +1.45 and −1.29 GPa, which is a bulk modulus of 68.6 GPa. Each 1% of volume changes a by 0.20%, b by 0.66% and c by 0.15%, and the angles too.", "The r²SCAN+U gap changes by 0 meV when squeezed and by −1 meV when stretched, so dE/d ln V is −0.02 eV and dE/dP is 0.3 meV per GPa.", "The least direct gap changes by −12 meV when squeezed and by +11 meV when stretched, so its dE/d ln V is 0.57 eV and its dE/dP is −8.3 meV per GPa.", "The integral of the spin density's size, which is 0.11 μB per atom, changes by +0.18% when squeezed and by −0.18% when stretched, so d ln m/d ln V is −0.09. The net moment doesn't change.", "A slope of under 1 eV in the volume is within the method's error, so even its sign is unsure.", "The remaining notes are on the crystal's structure and ground state.", "The magnetic order is undecided, since the lowest states are too close to rank with confidence.", "The gap depends on the order: in r²SCAN+U and on the same k-points, another state, with opposed spins and no net moment, has a gap that is 0.18 eV wider."]}, "run_times": {"this_property": ["r²SCAN+U relaxation in a fixed cell, 9 runs (52 atoms, 60 k-points, spin-polarised): from 5.4 min (5 steps) to 9.9 min (8 steps) on 16 vCPUs, summing to 69 min.", "r²SCAN+U single point with band energies, 3 runs (52 atoms, 60 k-points, bands at 41 k-points, spin-polarised): 2.5 to 2.9 min each on 16 vCPUs (AMD EPYC), summing to 8.1 min.", "Together these used 20 vCPU-hours."]}}